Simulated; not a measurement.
{"formula": "KBiCuCl6", "space_group": "C2", "property": "magnetic ground state among collinear orders", "method": {"name": "r²SCAN+rVV10", "program": "dft", "known_error": "On insulators without a U in our tests, it told rightly whether a magnet has a net moment or is an antiferromagnet in 124 of 135, missed measured ordered moments by 0.4 μB on average, and gave an order to 9 of 22 that really have none. Its competing phases and elements may have used any of our builds. Put on one zero, their energies agreed within 0.13 meV per atom in nine of ten, but about one magnetic run in fifty ended in another state."}, "notes": ["The moments are spins alone, and a site's is that within a sphere whose radius is about 0.4 of its atom's shortest bond.", "A label such as Cl1 counts that element's sites, in the structure's order.", "The values with spin–orbit coupling rest on a further run, with no atom moved and the spins started along c. All the others leave it out.", "r²SCAN binds monovalent Cu in halides too weakly against divalent Cu and the metal, by 0.3 to 0.5 eV for each Cu atom in our tests against measurement. So it makes the real CuCl, CuBr and CuI unstable, and halides with less Cu too stable.", "Without a U, the gap in r²SCAN+rVV10 of a compound with moments on an open d shell can be several times too narrow."], "caution": "Some of these results are doubtful; see the notes after them.", "values": {"magnetic_order": "ferromagnetic", "kind_of_order_is_decided_in_this_method": false, "net_moment_μB_per_formula_unit": 1.0, "magnetisation_T": 0.045, "site_moments_μB": {"Cu": 0.6, "Cl1": 0.08, "Cl2": 0.07}, "with_spin_orbit": {"sizes_of_spin_moments_μB": {"Cu": 0.6}, "net_spin_moment_μB_per_formula_unit": 1.0}, "without_it_on_the_same_k_points": {"sizes_of_spin_moments_μB": {"Cu": 0.6}, "net_spin_moment_μB_per_formula_unit": 1.0}, "list_of_orders": [{"order": "spins opposed in 2/3 of the Cu–Cu pairs at 6.61 Å and none at 6.97 Å", "energy_meV_per_magnetic_atom": -0.2}, {"order": "spins opposed in 1/3 of the Cu–Cu pairs at 6.61 Å and none at 6.97 Å", "energy_meV_per_magnetic_atom": -0.2}, {"order": "spins opposed in 1/3 of the Cu–Cu pairs at 6.61 Å and all at 6.97 Å", "energy_meV_per_magnetic_atom": -0.1}, {"order": "spins opposed in 2/3 of the Cu–Cu pairs at 6.61 Å and all at 6.97 Å", "energy_meV_per_magnetic_atom": -0.1}, {"order": "spins opposed in all of the Cu–Cu pairs at 6.61 Å and none at 6.97 Å", "energy_meV_per_magnetic_atom": -0.1}, {"order": "parallel spins", "energy_meV_per_magnetic_atom": 0}]}, "structure": {"cell": {"a": 6.968, "b": 11.248, "c": 6.612, "beta": 94.6}, "sites": [["K", "2a", 0, 0, 0], ["Bi", "2b", 0, 0.6625, 0.5], ["Cu", "2b", 0, 0.3182, 0.5], ["Cl", "4c", 0.128, 0.4606, 0.7201], ["Cl", "4c", 0.1662, 0.174, 0.6938], ["Cl", "4c", 0.1912, 0.8044, 0.7567]], "relaxed_in": "r²SCAN+rVV10", "starting_structure": "a calculated one from the Alexandria database"}, "ground_state": {"method": "r²SCAN+rVV10", "program": "dft", "energy_above_hull_meV_per_atom": 50}, "notes_on_the_results": {"notes": ["By their coarse meshes of k-points, the list's energies can be several meV off.", "The lowest orders that were compared lie within 1 meV per magnetic atom of each other, so in this method the crystal would order only below about 10 K, if at all, unless other pairs of spins couple more strongly.", "The magnetic order is undecided, since the lowest states are too close to rank with confidence. One of them has opposed spins and no net moment, and the values are for another.", "No state is clearly lower than this one, of those found from seven collinear starts. The list's distances and energies, per Cu, are from rougher runs with fewer k-points, on the structure relaxed from parallel spins. With the full k-points, and relaxed only where that promised a gain, the best other state lies 0.2 meV per Cu lower. That is so slight that parallel spins are shown by convention. The gap depends on the order: in r²SCAN+rVV10 and on the same k-points, another state, with opposed spins and no net moment, has a gap that is 0.07 eV wider. The list leaves out the state without moments, which lies at +370."]}}